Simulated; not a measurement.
{"reaction": "Ru(EtCp)Me(CO)2 → RuMe(CO)2 + EtCp", "what": "Loss of EtCp from dicarbonyl(ethylcyclopentadienyl)(methyl)ruthenium as a radical, in the gas", "ligands": {"EtCp": "ethylcyclopentadienyl", "Me": "methyl", "CO": "carbonyl"}, "about": "Each species is calculated as one uncharged molecule in vacuum, in its lowest form found, whatever its form in a real solid, liquid or vapour. Molecules are chosen to fill series, and some have never been made.", "method": {"program": "The DFT code, in Gaussian basis sets, with all electrons and scalar relativity (X2C).", "structures": "Shapes, conformers and spins were searched with the learned potential OrbMol-v2. The lowest few of each spin were then relaxed in PBE0-D3(BJ), which also gave the harmonic vibrations. That used x2c-TZVPPall on C and H, and the energies' basis on other atoms.", "energies": "Single points on those structures, each with a search for lower electronic states, in x2c-TZVPPall (quadruple zeta from K on) with added diffuse functions, and with no counterpoise correction. Open shells are unrestricted, and so is a singlet where that lowers it. Each species has the spin that is lowest in ωB97M-V, which is the main method. ωB97M(2) is a double hybrid. Its second-order term can fail badly for a partly filled d shell, above all in the first row.", "CCSD(T)": "On restricted Hartree–Fock orbitals, in x2c-TZVPPall, plus MP2's change on going to x2c-QZVPPall with added diffuse functions. Hf to Hg instead have cc-pwCVTZ-PP and cc-pwCVQZ-PP, with core potentials. The valence is correlated, with any shells just under it, and the rest is frozen. It isn't extrapolated to a complete basis.", "thermal_terms": "An ideal gas at 1 bar, of rigid rotors with PBE0-D3(BJ)'s unscaled harmonic vibrations. The entropy of modes under about 100 cm⁻¹ is damped by Grimme's formula. Only one conformer counts, so entropies and free energies of floppy molecules are rough. All the methods share these terms, and the spin–orbit shift.", "charges_and_bond_orders": "Intrinsic charges and spin populations come from the DFT code's own form of intrinsic atomic orbitals, and bond orders are Wiberg–Mayer indices in similar orbitals.", "spin_orbit_coupling": "Its shift is that of self-consistent two-component PBE0, in a triple-zeta basis with spin–orbit core potentials on heavy atoms. A light degenerate radical has its first-order lowering instead, and a free F, Cl or Br atom has its hydride's shift plus that lowering (an atom's from the DFT code's built-in PBE atom)."}, "check_against_measurements": "This reaction counts as unchecked, as the check had too few cases like it. On 30 measured transition metals' bond enthalpies (nearly all to F, Cl or methyl, and none of them to Zr or Hf), ωB97M-V is off by a mean of 18 kJ/mol (4.8%), and passes the marks that were set beforehand.", "check_of_the_search": "Of 139 random reactions that were searched again, with 2.5 times the effort and other random starts, 0 of 263 species and 2 of 32 saddles came out over 4 kJ/mol lower. The largest fall in a barrier was 41 kJ/mol (13%). The reaction enthalpies moved by a mean of 0.1 kJ/mol (0.04%). That leaves out 1 whose repeat hadn't ended.", "doubts": ["Some of these results are doubtful; see the notes after them."], "products_less_reactants": {"enthalpy_at_298_K_kJ_per_mol": {"ωB97M-V": 412.6, "PBE0-D3(BJ)": 400.8, "r²SCAN-D4": 394.6, "ωB97M(2)": 466.6, "CCSD(T)": 446.6}, "agreement": "The 5 values agree on its sign. They span 72 kJ/mol, or 17% of ωB97M-V's.", "its_parts_kJ_per_mol": {"ωB97M-V electronic energy": 431.7, "spin–orbit shift": -0.7, "PBE0-D3(BJ) zero-point energy": -22.8, "heating to 298 K": 4.3}, "PBE0-D3(BJ)_entropy_at_298_K_J_per_mol_K": 230, "ωB97M-V_Gibbs_energy_at_1_bar_kJ_per_mol": {"298 K": 344, "500 K": 297, "700 K": 251}, "D3(BJ)_dispersion's_part_of_PBE0's_value_kJ_per_mol": 24.5}, "the_broken_bond_in_PBE0-D3(BJ)": {"ligand": "EtCp", "binds": "by 5 of its 5 possible donor atoms", "distances_Å": {"Ru–C": [2.248, 2.251, 2.262, 2.274, 2.3]}, "sum_of_those_bonds'_orders": 1.11, "ligand's_intrinsic_charge_e": -0.27, "ligand's_Bader_charge_e": -0.19, "electronic_energy_to_part_the_unrelaxed_fragments_kJ_per_mol": 507, "their_relaxation_afterwards_kJ_per_mol": {"the rest": -64, "the ligand": -23}}, "ceilings_on_the_rate": {"method": "A rough ceiling, as no path was searched: the equilibrium constant, times the rate at which the two products would rejoin if every collision of hard spheres 5 Å across did so, and at most kT/h. A barrier to rejoining, a change of spin or the need to line up makes the real rate lower, perhaps by powers of ten. It's the forward rate alone, in the high-pressure limit, so a small molecule at a reactor's pressure can be far slower, and a surface far faster. The rates aren't checked against measurements, and an error of 10 kJ/mol changes one 8-fold at 300 °C. The methods share their entropies, whose error can be tenfold too, and isn't in the spread.", "200 °C": {"log10_of_the_rate_per_s": {"ωB97M-V": -23.8, "PBE0-D3(BJ)": -22.5, "r²SCAN-D4": -21.8, "ωB97M(2)": -29.8, "CCSD(T)": -27.6}, "spread_across_methods_in_powers_of_ten": 7.9, "in_ωB97M-V": {"set_by": "the products' parting", "ΔH_kJ_per_mol": 413, "log10_of_the_prefactor_of_exp(−ΔH/RT)_per_s": 21.7}}, "300 °C": {"log10_of_the_rate_per_s": {"ωB97M-V": -15.9, "PBE0-D3(BJ)": -14.8, "r²SCAN-D4": -14.2, "ωB97M(2)": -20.8, "CCSD(T)": -19.0}, "spread_across_methods_in_powers_of_ten": 6.6, "in_ωB97M-V": {"set_by": "the products' parting", "ΔH_kJ_per_mol": 412, "log10_of_the_prefactor_of_exp(−ΔH/RT)_per_s": 21.7}}, "400 °C": {"log10_of_the_rate_per_s": {"ωB97M-V": -10.3, "PBE0-D3(BJ)": -9.4, "r²SCAN-D4": -8.9, "ωB97M(2)": -14.5, "CCSD(T)": -13.0}, "spread_across_methods_in_powers_of_ten": 5.6, "in_ωB97M-V": {"set_by": "the products' parting", "ΔH_kJ_per_mol": 411, "log10_of_the_prefactor_of_exp(−ΔH/RT)_per_s": 21.6}}}, "species": [{"species": "Ru(EtCp)Me(CO)2", "name": "dicarbonyl(ethylcyclopentadienyl)(methyl)ruthenium", "formula": "C10H12O2Ru", "spin": "singlet", "spins_tried": ["singlet", "triplet", "quintet"], "starts_relaxed": {"by the learned potential": 46, "by DFT, until clearly higher": 9}, "in_PBE0-D3(BJ)": {"bonds_to_the_centre": [{"ligand": "EtCp", "count": 1, "binds": "by 5 of its 5 possible donor atoms", "distances_Å": {"Ru–C": [2.248, 2.251, 2.262, 2.274, 2.3]}, "sum_of_those_bonds'_orders": 1.11, "ligand's_intrinsic_charge_e": -0.27}, {"ligand": "Me", "count": 1, "distances_Å": {"Ru–C": 2.134}, "bond_order": 0.7, "relaxed_force_constant_N_per_m": 194, "ligand's_intrinsic_charge_e": -0.24}, {"ligand": "CO", "count": 2, "distances_Å": {"Ru–C": 1.854}, "bond_order": 1.08, "relaxed_force_constant_N_per_m": 346, "ligand's_intrinsic_charge_e": -0.07}], "angles_degrees": {"C–Ru–C": [86, 87, 90], "C–Ru–EtCp": [120, 130]}, "centre's_charge_e": {"intrinsic": 0.65, "Bader": 0.78}, "dipole_moment_D": 3.74, "highest_filled_level_eV": -6.58, "orbital_gap_eV": 5.96, "zero_point_energy_kJ_per_mol": 513.9, "entropy_at_298_K_J_per_mol_K": 490, "strongest_harmonic_infrared_bands_[cm⁻¹,km/mol]": [[596, 44], [2064, 961], [2118, 845], [3045, 58], [3139, 50]], "atoms_Å": "Ru 0.000 0.000 0.000; C -1.284 -1.073 1.539; C -0.136 -1.873 1.328; C 0.861 -2.296 2.355; C 0.741 -1.565 3.679; C -0.129 -2.246 -0.048; C -1.301 -1.710 -0.661; C -2.014 -0.981 0.313; H -1.576 -0.631 2.478; H 0.737 -3.372 2.517; H 1.868 -2.169 1.949; H -0.224 -1.756 4.154; H 0.841 -0.487 3.545; H 1.519 -1.891 4.370; H 0.606 -2.874 -0.525; H -1.587 -1.836 -1.694; H -2.946 -0.458 0.166; C 2.007 0.267 0.676; H 2.014 0.307 1.766; H 2.489 1.169 0.303; H 2.592 -0.592 0.345; C -0.293 1.771 0.466; O -0.483 2.857 0.770; C 0.622 0.540 -1.655; O 1.008 0.861 -2.684"}}, {"species": "RuMe(CO)2", "name": "dicarbonyl(methyl)ruthenium", "formula": "C3H3O2Ru", "spin": "doublet", "⟨S²⟩_in_ωB97M-V": 0.755, "spins_tried": ["doublet", "quartet"], "starts_relaxed": {"by the learned potential": 22, "by DFT, until clearly higher": 4}, "in_PBE0-D3(BJ)": {"bonds_to_the_centre": [{"ligand": "Me", "count": 1, "distances_Å": {"Ru–C": 2.079}, "bond_order": 0.64, "relaxed_force_constant_N_per_m": 195, "ligand's_intrinsic_charge_e": -0.41}, {"ligand": "CO", "count": 1, "distances_Å": {"Ru–C": 1.936}, "bond_order": 0.93, "relaxed_force_constant_N_per_m": 253, "ligand's_intrinsic_charge_e": -0.13}, {"ligand": "CO", "count": 1, "distances_Å": {"Ru–C": 1.805}, "bond_order": 1.34, "relaxed_force_constant_N_per_m": 408, "ligand's_intrinsic_charge_e": -0.01}], "angles_degrees": {"C–Ru–C": [92, 95, 173]}, "centre's_charge_e": {"intrinsic": 0.55, "Bader": 0.73}, "centre's_intrinsic_spin_population": 1.08, "dipole_moment_D": 2.15, "highest_filled_level_eV": -7.07, "orbital_gap_eV": 4.01, "zero_point_energy_kJ_per_mol": 134.3, "entropy_at_298_K_J_per_mol_K": 375, "strongest_harmonic_infrared_bands_[cm⁻¹,km/mol]": [[406, 28], [520, 58], [2062, 1122], [2133, 594], [2927, 36]], "atoms_Å": "Ru 0.000 0.000 0.000; C 1.015 -0.818 -1.620; H 1.487 -0.105 -2.301; H 1.746 -1.596 -1.387; H 0.184 -1.300 -2.171; C -1.146 0.666 1.412; O -1.791 1.072 2.260; C 1.465 0.723 0.767; O 2.400 1.179 1.247"}}, {"species": "EtCp", "name": "ethylcyclopentadienyl radical", "formula": "C7H9", "smiles": "CCC1=CC=C[CH]1", "spin": "doublet", "⟨S²⟩_in_ωB97M-V": 0.765}], "notes_on_the_results": {"doubts": ["ωB97M-V's reaction energy is 34 kJ/mol below CCSD(T)'s 466 (both electronic), so the main value is unsure.", "The reaction energy by ωB97M(2) lies 54 kJ/mol outside the range of ωB97M-V, PBE0-D3(BJ) and r²SCAN-D4. Either side may be wrong, as where one determinant describes a species badly."]}, "run_times": ["search over shapes, conformers and spins, with the learned potential OrbMol-v2, 3 runs (9 to 25 atoms): 31 to 262 s each on 4 vCPUs (AMD EPYC).", "PBE0-D3(BJ) relaxations and vibrations, in the DFT code (25 atoms): 802 s on 16 vCPUs (AMD EPYC).", "single points in four functionals, with PBE0's charges and bond orders, in the DFT code (25 atoms): 155 s on 16 vCPUs (AMD EPYC).", "PBE0-D3(BJ) relaxations and vibrations, in the DFT code (9 atoms): 623 s on 4 vCPUs (AMD EPYC).", "single points in four functionals, with PBE0's charges and bond orders, in the DFT code (9 atoms): 134 s on 4 vCPUs (AMD EPYC).", "PBE0-D3(BJ) relaxations and vibrations, in the DFT code (16 atoms): 40 s on 8 vCPUs (AMD EPYC).", "single points in four functionals, with PBE0's charges and bond orders, in the DFT code (16 atoms): 56 s on 8 vCPUs (AMD EPYC).", "PBE0 single points without and with spin–orbit coupling, in the DFT code (25 atoms): 26 s on 8 vCPUs (AMD EPYC).", "CCSD(T) in a triple-zeta basis, and MP2 in a quadruple-zeta one, in the DFT code (25 atoms): 53 s on one H200.", "PBE0 single points without and with spin–orbit coupling, in the DFT code, 2 runs (9 to 16 atoms): 38 to 65 s each on 4 vCPUs (AMD EPYC).", "CCSD(T) in a triple-zeta basis, and MP2 in a quadruple-zeta one, in the DFT code, 2 runs (9 to 16 atoms): 237 to 399 s each on 16 vCPUs (AMD EPYC).", "PBE0-D3(BJ) single points of the two unrelaxed fragments, in the DFT code (9 atoms): 11 s on 8 vCPUs (AMD EPYC)."]}